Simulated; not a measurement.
{"formula": "VSe2", "space_group": "R3m", "property": "band gap", "method": {"name": "HSE06, without phonons or spin–orbit coupling", "program": "dft", "known_error": "In our tests on 44 magnetic insulators of 3d metals, HSE06 missed the measured gap, mostly an edge of absorption, by 0.7 eV on average, and was usually too wide."}, "notes": ["Whether the gap is direct is judged in the zone of the magnetic cell, which is twice as large as the crystal's primitive cell and folds its bands.", "HSE06 can open a false gap in a magnetic chalcogenide, pnictide or intermetallic compound of V, Cr, Fe, Co or Ni that is really a metal, or make a real gap far too wide: in one of our tests three times the measured one.", "The remaining notes are on the crystal's structure and ground state.", "r²SCAN+rVV10 can choose the wrong magnetic order, or give one to a crystal that really has none."], "caution": "The crystal's structure or ground state is in some doubt; see the notes after the results.", "structure": {"cell": {"a": 3.336, "c": 19.167}, "sites": [["V", "3a", 0, 0, 0], ["Se", "3a", 0, 0, 0.2509], ["Se", "3a", 0, 0, 0.416]], "relaxed_in": "r²SCAN+rVV10", "starting_structure": "a guess, made by putting other elements into another crystal's structure, and relaxing or resizing it with learned potentials"}, "values": {"band_gap_eV": 0.67, "gap_type": "indirect", "least_direct_gap_eV": 0.89}, "ground_state": {"method": "r²SCAN+rVV10", "program": "dft", "energy_above_hull_meV_per_atom": 5, "band_gap_eV": 0.33, "magnetic_order": "antiferromagnetic", "kind_of_order_is_decided_in_this_method": false}, "notes_on_the_results": {"notes": ["The remaining notes are on the crystal's structure and ground state.", "The magnetic order is undecided, since the lowest states are too close to rank with confidence.", "The gap depends on the order: in r²SCAN+rVV10 and on the same k-points, another state, with a net moment of 1.0 μB per formula unit, has a gap that is 0.11 eV narrower."]}, "run_times": {"this_property": ["HSE06 single point with band energies (6 atoms, 64 k-points, bands at 5 k-points, spin-polarised): 27 s on 16 vCPUs (AMD EPYC).", "PBEsol+U single point, 2 runs (6 atoms, 25 k-points, spin-polarised): 4 to 8 s each on 4 vCPUs (AMD EPYC).", "PBEsol+U search for the lowest filling of the orbitals (6 atoms, 25 k-points, spin-polarised, light settings): 81 s on 4 vCPUs (AMD EPYC).", "HSE06 single point with band energies (6 atoms, 64 k-points, bands at 5 k-points, spin-polarised): 3.9 min on 16 vCPUs (AMD EPYC).", "Together these used 76 vCPU-minutes."]}}